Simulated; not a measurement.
{"formula": "Bi2MoO6", "space_group": "Pbca", "property": "relaxed structure and formation energy", "method": {"name": "r²SCAN", "program": "dft", "known_error": "On oxides and halides in our tests, it missed measured formation enthalpies by 0.07 eV per atom and volumes by 1% on average. Its competing phases and elements may have used any of our builds. Put on one zero, their energies agreed within 0.13 meV per atom in nine of ten, but about one magnetic run in fifty ended in another state."}, "notes": ["The values with spin–orbit coupling rest on a further run, with no atom moved. All the others leave it out. In our tests on four compounds of Pb, formation energies lay 0.12 eV per atom below measured enthalpies on average without the coupling, and 0.03 below with it.", "The hull is built from a list of measured and predicted phases of these elements, in the same method. Most of those were relaxed by a learned potential and then loosely by DFT, which in a few left the potential's cell as it was.", "In our tests the cohesive energies of 22 transition metals missed by 0.4 eV per atom on average, and a compound carries its elements' errors in proportion.", "Without spin–orbit coupling, which lowers free atoms of Tl, Pb, Bi and Po, the cohesive energy is too high.", "A label such as O1 counts that element's sites, in the structure's order.", "The formation energy is relative to rhombohedral Bi, bcc Mo and O₂ molecules."], "caution": "Some of these results are doubtful; see the notes after them.", "values": {"formation_energy_eV_per_atom": -1.689, "energy_above_hull_meV_per_atom": 56, "cohesive_energy_eV_per_atom": 4.72, "band_gap_eV": 0.5, "gap_is_direct": false, "least_direct_gap_eV": 0.68, "density_g_per_cm3": 8.41, "volume_Å3_per_atom": 13.39, "magnetic_order": "none", "formation_energy_with_spin_orbit_eV_per_atom": -1.582, "band_gap_with_spin_orbit_eV": 0.53, "least_direct_gap_with_spin_orbit_eV": 0.73, "dimensions_of_bonding": 3, "is_polar": false, "nearest_neighbours_Å": {"Mo–O": 1.88, "Bi–O": 2.2}, "neighbours": {"Bi": "7 O (6 at 2.20 to 2.60 and 1 at 3.02 Å) [1 more O at 3.19 Å]", "Mo": "6 O (2 at 1.88, 2 at 1.91 and 2 at 1.96 Å) [MoO₆ octahedron]", "O1": "1 Mo at 1.88 Å and 2 Bi at 2.46 and 2.60 Å", "O2": "2 Mo at 1.91 and 1.96 Å (157° apart) and 1 Bi at 3.02 Å", "O3": "4 Bi at 2.20 to 2.44 Å"}, "shortest_distances_of_other_pairs_Å": {"Bi–Bi": 3.64, "Bi–Mo": 3.73, "Mo–Mo": 3.79}, "lowest_mixture_of_other_formulas": [{"formula": "Bi14Mo5O36", "space_group": "C2", "share_of_atoms": 0.679, "formation_energy_eV_per_atom": -1.665, "structure_is_from": "the Materials Project"}, {"formula": "Bi2Mo2O9", "space_group": "P2_1/c", "share_of_atoms": 0.321, "formation_energy_eV_per_atom": -1.857, "structure_is_from": "the Materials Project"}], "energy_above_that_mixture_meV_per_atom": 38}, "measured": ["Measured on Bi2MoO6 (Pca21): band gap 2.6 eV.", "Measured on Bi2MoO6 (orthorhombic, Pca21): band gap 2.74 eV (powder, UV-vis diffuse reflectance).", "Measured on Bi2MoO6 (Pca21): band gap 2.6 eV (photocatalyst sample).", "Measured on Bi2MoO6 (γ, Pca21): density 8.26 g/cm³ (observed density).", "Measured on Bi2MoO6 (koechlinite, Pca21): density 8.28 g/cm³ (X-ray density).", "Measured: volume 13.62 Å³/atom (diffraction)."], "structure": {"cell": {"a": 5.366, "b": 5.353, "c": 16.778}, "sites": [["Bi", "8c", 0.0207, 0.0619, 0.3272], ["Mo", "4a", 0, 0, 0], ["O", "8c", 0.0707, 0.5028, 0.3905], ["O", "8c", 0.2126, 0.7185, 0.0166], ["O", "8c", 0.2418, 0.705, 0.7503]], "relaxed_in": "r²SCAN", "before_relaxation": {"source": "a calculated one from the Alexandria database", "space_group": "Pbca", "cell": {"a": 5.444, "b": 5.461, "c": 17.155}, "sites": [["Bi", "8c", 0.0226, 0.0948, 0.3261], ["Mo", "4a", 0, 0, 0], ["O", "8c", 0.0854, 0.5024, 0.3923], ["O", "8c", 0.2197, 0.7275, 0.0207], ["O", "8c", 0.2408, 0.6756, 0.7494]]}}, "notes_on_the_results": {"notes": ["DFT reaches this structure both by itself and after a learned potential has taken the relaxation's first steps. No distortion of lower symmetry was looked for, except any that an order of spins or orbitals brings, so the crystal may be unstable against one.", "With a gap as narrow as this crystal's, r²SCAN can put the wrong valley lowest, as it does in Ge.", "Through its 7 O, Bi shares edges with 6 Bi and 1 Mo, and corners with 2 Bi and 2 Mo. Through its 6 O, Mo shares edges with 2 Bi, and corners with 4 Bi and 4 Mo (Mo–O–Mo 157°).", "The crystal lies 56 meV per atom above another structure of this formula, a measured one (COD 9011351) in space group Pca2_1. That structure has a formation energy of −1.745 eV per atom and 14.0 Å³ per atom, and is listed with 36 atoms in its primitive cell. On its own mesh of k-points, that structure's gap is 2.4 eV in r²SCAN.", "No moments survive from a start with parallel spins.", "The band gap is indirect, from a point near k = (0.2, 0.32, 0) to Γ. The least direct gap lies at Γ. Here k is in the reciprocal axes of the conventional cell.", "Spin–orbit coupling changes the gap by at most a third, and on average narrows the direct gaps by under a third of the least one, so the bands are taken not to be inverted by it. Its band edges weren't searched for again with spin–orbit coupling, so its gap with that may be too wide.", "In r²SCAN, a gap as narrow as this crystal's is often half the real one, or less."]}, "run_times": {"relaxation_and_ground_state": ["The learned potential PET-MAD, first guess at the structure, which DFT may not use (36 atoms): 29 s on 4 vCPUs (AMD EPYC).", "r²SCAN single point, 3 runs (36 atoms): from 29 s (32 k-points) to 38 s (18 k-points, spin-polarised) on 4 vCPUs (AMD EPYC), summing to 1.7 min.", "r²SCAN single point, 3 runs (36 atoms): from 16 s (100 k-points) to 20 s (96 k-points) on 16 vCPUs (AMD EPYC), summing to 55 s.", "r²SCAN relaxation, 2 runs (36 atoms, 8 steps): 17 s (18 k-points) and 29 s (36 k-points) on 16 vCPUs (AMD EPYC).", "r²SCAN single point with band energies, 3 runs (36 atoms, 50 k-points): from 14 s (bands at 10 k-points) to 34 s (bands at 91 k-points) on 16 vCPUs (AMD EPYC), summing to 63 s.", "r²SCAN+SOC single point with band energies (36 atoms, 32 k-points, bands at 15 k-points): 48 s on 16 vCPUs (AMD EPYC).", "Together these used 65 vCPU-minutes."]}}